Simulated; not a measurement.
{"formula": "MgZn7Se8", "space_group": "F-43m", "property": "point defect", "of": {"defect": "Cr on Mg's site"}, "method": {"name": "DD-RSH-CAM supercell at one k-point, with the atoms relaxed from where r²SCAN left them after a search in PBEsol, and corrected for its size, with r²SCAN's changes of energy in a larger supercell of 128 atoms", "program": "VASP 6.6.1, with our DFT code for the band gap and the permittivities, and pydefect 0.10.1 for the correction", "known_error": "Only four levels of V to Ni in semiconductors were checked, which were 0.5 eV from measured ones on average and up to 1.2; those tests had no larger supercell and no relaxation in the hybrid. This method failed a later check on 3d metals on a host atom's site, though it would have passed without the cases in Ge. It missed 4 of 13 measured levels, and we allowed at most a fifth. With each missed one put at a band edge, it was off by 27% of the gap on average, and a guess of mid-gap by 28%. That leaves out 32 more, which it hadn't settled or hadn't been run for. Of the 8 in hosts other than Ge it missed 1, and was off by 19%, against that guess's 23%."}, "notes": ["The remaining notes are on the crystal's structure and ground state.", "The gap in r²SCAN is typically 20 to 30% too narrow, by our tests."], "caution": "Some of these results are doubtful; see the notes after them.", "structure": {"cell": {"a": 11.402}, "sites": [["Mg", "4a", 0, 0, 0], ["Zn", "4b", 0.5, 0.5, 0.5], ["Zn", "24g", 0, 0.25, 0.25], ["Se", "16e", 0.128, 0.128, 0.128], ["Se", "16e", 0.6251, 0.6251, 0.6251]], "relaxed_in": "r²SCAN", "starting_structure": "an ordered model of a disordered alloy, made by putting other elements into a structure from the Materials Project or the Crystallography Open Database and relaxing it with the learned potential PET-OMat"}, "values": {"stable_charges": null, "transition_levels": null}, "ground_state": {"method": "r²SCAN", "program": "our DFT code", "energy_above_hull_meV_per_atom": 9, "magnetic_order": "none"}, "notes_on_the_results": {"notes": ["Charges from +4 to −2 were calculated, in a supercell of 64 atoms whose images lie 11.4 Å apart. There, at one mean-value k-point, away from Γ, VASP relaxed 36 defect structures with PBEsol, and then, with r²SCAN, the best at each charge that the defect held. A relaxation stops, often at its first step in the second functional, once it is predicted to gain under 4 meV more in the first or 8 meV in the second, and that gain is counted. One that runs out of steps may have up to 50 meV left. The size correction (after Kumagai and Oba) uses a static permittivity of 9.1.", "VASP then relaxed the perfect cell and eight of the defect's structures in DD-RSH-CAM, on the same lattice. The perfect cell's atoms moved by up to 0.01 Å, which gained 0.02 eV, and the defect's structures were given the same moves beforehand. The valence-band top is the perfect cell's highest level, moved by r²SCAN's step from its k-point to the true top, and the gap of 3.2 eV is DD-RSH-CAM's by our DFT code. DD-RSH-CAM's share of exact exchange falls from 100% at short range to 16% at long range, which is the inverse of the crystal's electronic permittivity, and is half way between at 0.4 Å.", "With r²SCAN, VASP also relaxed the states that are stable or nearly so in a larger supercell, of 128 atoms whose images lie 16.1 Å apart, and corrected them likewise. That changed their energies by +0.12 eV at +2, +0.09 eV at +1, +0.01 eV at 0 and +0.02 eV at −1. DD-RSH-CAM wasn't run in that cell, and its energies at those charges are given the same changes.", "Its levels in DD-RSH-CAM aren't settled, since not every run finished soundly.", "Counting from the valence-band top, the study from r²SCAN's energies, in HSE06's gap of 2.5 eV, has (+2/+1) at 0.17 eV; (+1/0) at 0.94 eV; (0/−1) at 2.18 eV. That puts (+2/+1) 2.32 eV, (+1/0) 1.55 eV and (0/−1) 0.31 eV below HSE06's conduction-band bottom.", "These further numbers aren't settled. By DD-RSH-CAM's own states, at +4, +1, 0, −1 and −2, (+1/0) lies 0.33 eV above the valence-band top.", "The functionals r²SCAN and HSE06 agree that this defect can turn positive (a donor level) or negative (an acceptor level), but not on its charges: in r²SCAN it is stable at a charge of +2, +1, 0 and −1; in HSE06 at +1, 0 and −1. A level counts here however deep it is, and needn't dope the crystal. The defect has no settled list of charges in DD-RSH-CAM. Of the levels that can be compared, (+1/0) differs most: r²SCAN and HSE06 put it 38% and 23% of the way up their gaps, and differ by 15% of the gap. Levels that aren't settled in DD-RSH-CAM are left out of this comparison, and the functionals may differ more on those. These results aren't independent: each hybrid starts from r²SCAN's structures and spins and tries no other charge, and r²SCAN takes HSE06's band edges.", "Across a series of dopants on Mg's site in this crystal, r²SCAN and HSE06 agree on the trend of the levels that both give as values. Among 6 dopants, 12 pairs of those levels have the same charges and lie at least 5% of the gap apart in some functional, and both put 12 of these pairs in the same order. That leaves out any level that one of them doesn't settle, on which they may agree less. On whether a dopant can turn positive, negative, both or neither anywhere in the gap, they agree for 6 of the 6 whose stable charges both give. DD-RSH-CAM has too few of those levels to be compared."]}, "run_times": {"this_property": ["Our DFT code, r²SCAN DFPT permittivity and Born charges with their ground state (16 atoms, 4×4×4 k-mesh, further k-points of its own for the field's response): 29 s on 16 vCPUs (AMD EPYC).", "Our DFT code, RPA@r²SCAN dielectric matrix at one q-point with its ground state (16 atoms, 1 k-point, 1,546 empty bands, 150 eV screening cutoff): 25 s on 16 vCPUs (AMD EPYC).", "Our DFT code, DD-RSH-CAM single point (16 atoms, 3×3×3 k-mesh): 38 s on 16 vCPUs (AMD EPYC).", "Our DFT code, DD-RSH-CAM's screened stand-in single point with band energies (16 atoms, 3×3×3 k-mesh, bands at 1 k-point): 72 s on 16 vCPUs (AMD EPYC).", "Our DFT code, r²SCAN single point (16 atoms, 3×3×3 k-mesh): 11 s on 4 vCPUs (AMD EPYC).", "Our DFT code, HSE06 single point with band energies (16 atoms, 3×3×3 k-mesh, bands at 1 k-point): 47 s on 16 vCPUs (AMD EPYC).", "Our DFT code, r²SCAN single point with band energies (16 atoms, 4×4×4 k-mesh, bands at 4 k-points): 15 s on 4 vCPUs (AMD EPYC).", "Our DFT code, r²SCAN DFPT Γ-point phonons, permittivity and Born charges with their ground state (16 atoms, 4×4×4 k-mesh, further k-points of its own for the field's response): 81 s on 16 vCPUs (AMD EPYC).", "pydefect, finite-size charge corrections, 44 runs: 1 to 3 s each on 4 vCPUs, summing to 1.8 min.", "Its runs, timed or not, include those on the perfect crystal, and the semilocal search for the defect's structures."]}}